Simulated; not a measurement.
{"formula": "LaRh", "space_group": "P6_3/mmc", "property": "optical response and colour of a metal", "method": {"name": "r²SCAN", "program": "dft", "known_error": "In our tests on 21 metals, its reflectance near 633 nm missed the measured one by 4 percentage points in the median, but by 19 to 28 in copper, TiN and AuAl₂, and in an earlier test by 38 in VN."}, "notes": ["The spectrum is that of independent particles, without local fields or spin–orbit coupling. The free electrons' damping isn't calculated, but taken as 0.1 eV. The transitions between bands are smeared by 0.1 eV, and their lifetimes, which would smooth peaks and dips, are left out.", "A reflectance is a flat surface's at normal incidence, and the colour is that of its mirror reflection in daylight. They and ε are means over polarisations. The film is free-standing and has that mean ε, and the sunlight is AM1.5G. The sphere is far smaller than the wavelength, and a value for a range is a mean over photon energy. The dip is the lowest clear local minimum from 390 to 750 nm, and its place is only rough.", "r²SCAN misplaces the f levels of La, so the transitions from or to them are unreliable.", "The lowest plasmon is taken as the first energy at which ε₁ rises through zero with an ε₂ under 2, or under 5 if that zero is sharp. The strongest peak of energy loss can lie far higher. Over 8 eV ε₁ often grazes zero, so the plasmon can be many eV wide, and another zero could have counted. Its energy hasn't been tested against measurement."], "structure": {"cell": {"a": 4.406, "c": 5.893}, "sites": [["La", "2c", "1/3", "2/3", 0.25], ["Rh", "2a", 0, 0, 0]], "relaxed_in": "r²SCAN", "starting_structure": "a calculated one from the Alexandria database"}, "values": {"unscreened_plasma_energy_of_free_electrons_eV": 3.14, "polarisation_of_plasmon_and_onset": "none, as they are those of the mean ε", "lowest_plasmon_eV": 10.46, "interband_onset_eV": null, "reflectance_percent": {"450 nm": 50, "550 nm": 47, "633 nm": 45, "650 nm": 46}, "permittivity_at_633_nm": {"ε1": 7.7, "ε2": 16}, "dip_in_reflectance": {"wavelength_nm": 610, "reflectance_percent": 44}, "interband_ε2": {"0.5 eV": 35, "0.75 eV": 26, "1 eV": 17, "1.25 eV": 18, "1.5 eV": 18, "2 eV": 16, "3 eV": 19, "5 eV": 8.0}, "colour_CIELAB": {"L*": 74, "a*": -1, "b*": -3, "C*": 4}, "sunlight_absorbed_by_an_opaque_piece_percent": 50, "daylight_through_a_10_nm_film_percent": 24, "width_of_hyperbolic_range_eV": 0.0, "absorption_of_a_small_sphere_in_water_um2_per_um3": {"400 to 700 nm": 10, "700 to 1350 nm": 5.2}, "mean_interband_ε2_from_800_to_2500_nm": 22}, "ground_state": {"method": "r²SCAN", "program": "dft", "energy_above_hull_meV_per_atom": 0, "magnetic_order": "none"}, "notes_on_the_results": {"notes": ["The free electrons' plasma energy is 3.14 eV (3.2 across c and 3.1 along c). The mean ε₁ first rises through zero at 0.84 eV, but with an ε₂ of 23 that is too damped to count as a plasmon. The lowest zero that is sharp, or has little loss, is the plasmon at 10.46 eV.", "Up to 8 eV, the mean ε₂ of the transitions between bands has a local peak of 21 at 2.8 eV. It is already over 1 at 0.3 eV, the lowest energy that is looked at, so no onset is given. A clear window, in which it stays under 1 just above the plasmon, is looked for only where the plasmon lies under 5 eV.", "At 633 nm, depending on the polarisation, it reflects 44% across c and 48% along c, a contrast of 5 points by the unrounded values.", "The absorption of a small sphere of it in water has no strong, clear peak between 0.5 and 5 eV, but rises to 67 μm² per μm³ by 5 eV. The sphere's plasmon needs ε₁ near −3.5 and a small ε₂.", "From 2.88 eV to 3.35 eV, ε₁ is negative for one polarisation and positive for another, and that is the widest of several such stretches. But to count as hyperbolic it has to be larger in size than ε₂ in both, and no such range is 0.05 eV wide. Within that stretch it comes nearest at 3.04 eV, where ε is 5.0 + 18i across c and −3.4 + 20i along c."]}, "run_times": {"this_property": ["r²SCAN single point with independent-particle optics (4 atoms, 800 k-points, 93 bands, k·p interpolation between the k-points): 45 s on 4 vCPUs (AMD EPYC)."]}}